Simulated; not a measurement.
{"formula": "GaCrRuO6", "space_group": "P4_2nm", "property": "refractive index and optical absorption", "method": {"name": "r²SCAN+U by independent particles, moved to HSE06's gap, without excitons, local fields, phonons or spin–orbit coupling", "program": "dft", "known_error": "We have no test on magnets, and in our tests on 54 other crystals with direct gaps over 1.2 eV, it missed the refractive index measured below the gap by 3% on average."}, "notes": ["The onsets share the error of HSE06's gap. In our tests on 44 magnetic insulators of 3d metals, HSE06 missed the measured gap, mostly an edge of absorption, by 0.7 eV on average, and was usually too wide.", "The remaining notes are on the crystal's structure and ground state.", "r²SCAN+U can choose the wrong magnetic order, or give one to a crystal that really has none."], "caution": "Some of these results are doubtful; see the notes after them.", "structure": {"cell": {"a": 4.501, "c": 8.895}, "sites": [["Ga", "2a", 0, 0, 0], ["Cr", "2a", 0, 0, 0.3296], ["Ru", "2a", 0, 0, 0.6643], ["O", "4c", 0.1936, 0.1936, 0.4983], ["O", "4c", 0.2014, 0.2014, 0.8298], ["O", "4c", 0.1962, 0.1962, 0.1686]], "relaxed_in": "r²SCAN+U (U = 1 eV on Cr)", "starting_structure": "a calculated one from the Alexandria database"}, "values": {"refractive_index_at_long_wavelengths": 3.05, "electronic_permittivity": 9.32, "refractive_index_at_589_nm": 4.0, "refractive_index_at_589_nm_by_polarisation": {"across c": 4.25, "along c": 3.54}, "birefringence_at_long_wavelengths": 0.086, "birefringence_at_589_nm": 0.713, "abbe_number": null, "onset_of_direct_absorption_at_1_per_μm_eV": 1.9, "onset_above_band_gap_eV": 0.02, "onset_of_direct_absorption_at_10_per_μm_eV": 1.92, "direct_absorption_at_589_nm_per_μm": 54, "efficiency_of_an_ideal_solar_cell_0.5_μm_thick_by_direct_absorption_percent": 24.7}, "ground_state": {"method": "r²SCAN+U", "program": "dft", "energy_above_hull_meV_per_atom": 26, "magnetic_order": "antiferromagnetic"}, "notes_on_the_results": {"notes": ["Every transition is moved up by 1.35 eV, which makes the least direct gap 1.90 eV, as in HSE06. That is also its band gap, to within 0.02 eV.", "The transition across r²SCAN+U's least direct gap is weak: its Kane energy 2|p|²/m is 0.08 eV, as a mean over polarisations (0.06 across c and 0.11 along c). No transition at that point up to 3.0 eV higher has a mean Kane energy of 1 eV. But absorption is strong just above that gap, so the transition across the least direct gap doesn't describe the edge.", "Up to 9 eV, the mean ε₂, smoothed by 0.1 eV, has peaks of 16 at 2.1 eV, 9.1 at 3.1 eV and 7.4 at 7.6 eV.", "Light of 589 nm lies above the direct gap, so the index there is the real part of a complex one, which we haven't tested and which can change fast with the wavelength. The mean index doesn't rise from 656 nm to 486, where it is 4.75 and 3.33, so it has no Abbe number.", "Sunlight (AM1.5G) offers 17.3 mA/cm² above the band gap of 1.89 eV, of which a film 500 nm thick on a mirror, with no reflection at its front, absorbs 16.9. With only the radiative loss of a perfect absorber with that gap, a film's efficiency would be 24.7%. That is as uncertain as the absorption near the edge.", "The shift exceeds the gap that it corrects, so the strength of the absorption near the edge is uncertain. Where that absorption is strong, the index is uncertain too, even at long wavelengths. In a magnet one shift for all transitions is crude, and those within an ion's own shell, which colour many such crystals, are missing.", "HSE06 can hold up moments and open a false gap in a compound of a 4d or 5d metal that is really a metal, as many ruthenates and molybdates are.", "The remaining notes are on the crystal's structure and ground state.", "The crystal has moments on Ru, which has no U, and in our tests on such compounds the gap in r²SCAN+U was typically a third of HSE06's.", "The ground state leaves out spin–orbit coupling, which is strong on Ru, and can change or remove the moments, and with them the order and any gap."]}, "run_times": {"this_property": ["HSE06 single point with band energies (36 atoms, 32 k-points, bands at 5 k-points, spin-polarised): 86 s on 32 vCPUs (AMD EPYC).", "r²SCAN+U single point with independent-particle optics (36 atoms, 147 k-points, 286 bands, k·p interpolation between the k-points, spin-polarised): 1.9 min on 16 vCPUs (AMD EPYC).", "r²SCAN+U single point with independent-particle optics (36 atoms, 147 k-points, 1 k-point for the optics, 84 empty bands, spin-polarised): 55 s on 16 vCPUs (AMD EPYC).", "Together these used 91 vCPU-minutes."]}}